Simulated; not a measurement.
{"series": "Core levels of the products of the adsorption of Mo(NtBu)2(NMe2)2 on hydroxylated amorphous oxides", "what_changes": "the oxide", "about": "These values are gathered from the members' own records, and the series may have further members that aren't given here. A pair of members is compared in the methods that have both. The methods disagree on it if two put it in opposite orders, each by more than any stated margin, and it's otherwise too close to tell if one is within that margin. Signs are counted likewise. A percentage is null where the mean size is within the margin. Agreement between methods doesn't show that they're right.", "quantities": [{"quantity": "Mo 3d5/2 binding energy from the clean face's vacuum level, in eV", "methods_and_checks": ["Plane-wave PAW DFT in VASP 6.6.1, as the difference of total energies with and without a core hole, corrected on a surface for the hole's periodic images. Each functional takes the same structure, which r²SCAN+rVV10 in our DFT code relaxed, mostly from a learned potential's proposal. Each element's binding energies are tied to one measured line, so the functionals' agreement on their size shows little, and it's their changes between members that test them. The runs have a frozen core, and on our test molecules r²SCAN's 2p shifts of Al, Si, P and S were on average 6 to 7% larger than all-electron PySCF's, by up to 0.6 eV, and some metals' were off by as large a share or more. A small shift whose initial- and final-state parts nearly cancel can be off by a larger one. A member with unlike atoms of an element gives the sort that its note names. Unless the quantity names an element, that atom can be of another element from one member to the next, as the one that binds comes first. Outside metals each face has its own zero, its vacuum level, so a change of binding energy between faces includes that of their potentials, and spectra wouldn't show it as it stands. Members can differ in their site and coverage, and their own records have the known errors."], "members": [{"member": "amorphous Al₂O₃ with 7.2 OH per nm²", "note": "3d5/2 of Mo in C12H31MoN4, bonded to 4 N, and to O of the surface; its sort is unchecked against measurements", "r²SCAN": 235.97, "HSE06": 236.56, "PBEsol": 235.57}, {"member": "amorphous SiO₂ with 4.1 OH per nm²", "note": "3d5/2 of Mo in C12H31MoN4, bonded to 4 N, and to O of the surface; its sort is unchecked against measurements", "r²SCAN": 235.78, "HSE06": 236.37, "PBEsol": 235.41}], "agreement": {"margin": 0.1, "all methods": {"on_each_member's_sign": {"agree": 2, "disagree": 0}, "on_each_pair's_order": {"agree": 1, "disagree": 0}}, "HSE06 against r²SCAN": {"on_each_member's_sign": {"agree": 2, "disagree": 0}, "on_each_pair's_order": {"agree": 1, "disagree": 0}, "mean_difference": 0.59, "mean_absolute_difference_as_percent_of_the_mean_size": 0.3, "mean_absolute_difference_in_changes_between_members_as_percent_of_their_mean_size": 0.0}, "PBEsol against r²SCAN": {"on_each_member's_sign": {"agree": 2, "disagree": 0}, "on_each_pair's_order": {"agree": 1, "disagree": 0}, "mean_difference": -0.385, "mean_absolute_difference_as_percent_of_the_mean_size": 0.2, "mean_absolute_difference_in_changes_between_members_as_percent_of_their_mean_size": 15.8}}}, {"quantity": "shift from free Mo(NtBu)2(NMe2)2's Mo bonded to 4 N, in eV", "methods_and_checks": ["Plane-wave PAW DFT in VASP 6.6.1, as the difference of total energies with and without a core hole, corrected on a surface for the hole's periodic images. Each functional takes the same structure, which r²SCAN+rVV10 in our DFT code relaxed, mostly from a learned potential's proposal. Each element's binding energies are tied to one measured line, so the functionals' agreement on their size shows little, and it's their changes between members that test them. The runs have a frozen core, and on our test molecules r²SCAN's 2p shifts of Al, Si, P and S were on average 6 to 7% larger than all-electron PySCF's, by up to 0.6 eV, and some metals' were off by as large a share or more. A small shift whose initial- and final-state parts nearly cancel can be off by a larger one. A member with unlike atoms of an element gives the sort that its note names. Unless the quantity names an element, that atom can be of another element from one member to the next, as the one that binds comes first. Outside metals each face has its own zero, its vacuum level, so a change of binding energy between faces includes that of their potentials, and spectra wouldn't show it as it stands. Members can differ in their site and coverage, and their own records have the known errors."], "members": [{"member": "amorphous Al₂O₃ with 7.2 OH per nm²", "note": "3d5/2 of Mo in C12H31MoN4, bonded to 4 N, and to O of the surface; counted from free Mo(NtBu)2(NMe2)2's Mo bonded to 4 N; its sort is unchecked against measurements", "r²SCAN": 0.8, "HSE06": 0.8, "PBEsol": 0.74}, {"member": "amorphous SiO₂ with 4.1 OH per nm²", "note": "3d5/2 of Mo in C12H31MoN4, bonded to 4 N, and to O of the surface; counted from free Mo(NtBu)2(NMe2)2's Mo bonded to 4 N; its sort is unchecked against measurements", "r²SCAN": 0.6, "HSE06": 0.61, "PBEsol": 0.57}], "agreement": {"margin": 0.1, "all methods": {"on_each_member's_sign": {"agree": 2, "disagree": 0}, "on_each_pair's_order": {"agree": 1, "disagree": 0}}, "HSE06 against r²SCAN": {"on_each_member's_sign": {"agree": 2, "disagree": 0}, "on_each_pair's_order": {"agree": 1, "disagree": 0}, "mean_difference": 0.005, "mean_absolute_difference_as_percent_of_the_mean_size": 0.7, "mean_absolute_difference_in_changes_between_members_as_percent_of_their_mean_size": 5.0}, "PBEsol against r²SCAN": {"on_each_member's_sign": {"agree": 2, "disagree": 0}, "on_each_pair's_order": {"agree": 1, "disagree": 0}, "mean_difference": -0.045, "mean_absolute_difference_as_percent_of_the_mean_size": 6.4, "mean_absolute_difference_in_changes_between_members_as_percent_of_their_mean_size": 15.0}}}, {"quantity": "N 1s binding energy from the clean face's vacuum level, in eV", "methods_and_checks": ["Plane-wave PAW DFT in VASP 6.6.1, as the difference of total energies with and without a core hole, corrected on a surface for the hole's periodic images. Each functional takes the same structure, which r²SCAN+rVV10 in our DFT code relaxed, mostly from a learned potential's proposal. Each element's binding energies are tied to one measured line, so the functionals' agreement on their size shows little, and it's their changes between members that test them. The runs have a frozen core, and on our test molecules r²SCAN's 2p shifts of Al, Si, P and S were on average 6 to 7% larger than all-electron PySCF's, by up to 0.6 eV, and some metals' were off by as large a share or more. A small shift whose initial- and final-state parts nearly cancel can be off by a larger one. A member with unlike atoms of an element gives the sort that its note names. Unless the quantity names an element, that atom can be of another element from one member to the next, as the one that binds comes first. Outside metals each face has its own zero, its vacuum level, so a change of binding energy between faces includes that of their potentials, and spectra wouldn't show it as it stands. Members can differ in their site and coverage, and their own records have the known errors."], "members": [{"member": "amorphous Al₂O₃ with 7.2 OH per nm²", "note": "1s of N in C12H31MoN4, bonded to H, 2 C and Mo; its sort is unchecked against measurements", "r²SCAN": 405.04, "HSE06": 405.18, "PBEsol": 405.08}, {"member": "amorphous SiO₂ with 4.1 OH per nm²", "note": "1s of N in C12H31MoN4, bonded to H, 2 C and Mo; its sort is unchecked against measurements", "r²SCAN": 405.17, "HSE06": 405.26, "PBEsol": 405.23}], "agreement": {"margin": 0.1, "all methods": {"on_each_member's_sign": {"agree": 2, "disagree": 0}, "on_each_pair's_order": {"agree": 0, "disagree": 0, "too_close_to_tell": 1}}, "HSE06 against r²SCAN": {"on_each_member's_sign": {"agree": 2, "disagree": 0}, "on_each_pair's_order": {"agree": 0, "disagree": 0, "too_close_to_tell": 1}, "mean_difference": 0.115, "mean_absolute_difference_as_percent_of_the_mean_size": 0.0, "mean_absolute_difference_in_changes_between_members_as_percent_of_their_mean_size": 38.5}, "PBEsol against r²SCAN": {"on_each_member's_sign": {"agree": 2, "disagree": 0}, "on_each_pair's_order": {"agree": 1, "disagree": 0}, "mean_difference": 0.05, "mean_absolute_difference_as_percent_of_the_mean_size": 0.0, "mean_absolute_difference_in_changes_between_members_as_percent_of_their_mean_size": 15.4}}}, {"quantity": "shift from free Mo(NtBu)2(NMe2)2's N bonded to 2 C and Mo, in eV", "methods_and_checks": ["Plane-wave PAW DFT in VASP 6.6.1, as the difference of total energies with and without a core hole, corrected on a surface for the hole's periodic images. Each functional takes the same structure, which r²SCAN+rVV10 in our DFT code relaxed, mostly from a learned potential's proposal. Each element's binding energies are tied to one measured line, so the functionals' agreement on their size shows little, and it's their changes between members that test them. The runs have a frozen core, and on our test molecules r²SCAN's 2p shifts of Al, Si, P and S were on average 6 to 7% larger than all-electron PySCF's, by up to 0.6 eV, and some metals' were off by as large a share or more. A small shift whose initial- and final-state parts nearly cancel can be off by a larger one. A member with unlike atoms of an element gives the sort that its note names. Unless the quantity names an element, that atom can be of another element from one member to the next, as the one that binds comes first. Outside metals each face has its own zero, its vacuum level, so a change of binding energy between faces includes that of their potentials, and spectra wouldn't show it as it stands. Members can differ in their site and coverage, and their own records have the known errors."], "members": [{"member": "amorphous Al₂O₃ with 7.2 OH per nm²", "note": "1s of N in C12H31MoN4, bonded to H, 2 C and Mo; counted from free Mo(NtBu)2(NMe2)2's N bonded to 2 C and Mo; its sort is unchecked against measurements", "r²SCAN": 1.98, "HSE06": 2.05, "PBEsol": 1.83}, {"member": "amorphous SiO₂ with 4.1 OH per nm²", "note": "1s of N in C12H31MoN4, bonded to H, 2 C and Mo; counted from free Mo(NtBu)2(NMe2)2's N bonded to 2 C and Mo; its sort is unchecked against measurements", "r²SCAN": 2.11, "HSE06": 2.14, "PBEsol": 1.98}], "agreement": {"margin": 0.1, "all methods": {"on_each_member's_sign": {"agree": 2, "disagree": 0}, "on_each_pair's_order": {"agree": 0, "disagree": 0, "too_close_to_tell": 1}}, "HSE06 against r²SCAN": {"on_each_member's_sign": {"agree": 2, "disagree": 0}, "on_each_pair's_order": {"agree": 0, "disagree": 0, "too_close_to_tell": 1}, "mean_difference": 0.05, "mean_absolute_difference_as_percent_of_the_mean_size": 2.4, "mean_absolute_difference_in_changes_between_members_as_percent_of_their_mean_size": 30.8}, "PBEsol against r²SCAN": {"on_each_member's_sign": {"agree": 2, "disagree": 0}, "on_each_pair's_order": {"agree": 1, "disagree": 0}, "mean_difference": -0.14, "mean_absolute_difference_as_percent_of_the_mean_size": 6.8, "mean_absolute_difference_in_changes_between_members_as_percent_of_their_mean_size": 15.4}}}, {"quantity": "C 1s binding energy from the clean face's vacuum level, in eV", "methods_and_checks": ["Plane-wave PAW DFT in VASP 6.6.1, as the difference of total energies with and without a core hole, corrected on a surface for the hole's periodic images. Each functional takes the same structure, which r²SCAN+rVV10 in our DFT code relaxed, mostly from a learned potential's proposal. Each element's binding energies are tied to one measured line, so the functionals' agreement on their size shows little, and it's their changes between members that test them. The runs have a frozen core, and on our test molecules r²SCAN's 2p shifts of Al, Si, P and S were on average 6 to 7% larger than all-electron PySCF's, by up to 0.6 eV, and some metals' were off by as large a share or more. A small shift whose initial- and final-state parts nearly cancel can be off by a larger one. A member with unlike atoms of an element gives the sort that its note names. Unless the quantity names an element, that atom can be of another element from one member to the next, as the one that binds comes first. Outside metals each face has its own zero, its vacuum level, so a change of binding energy between faces includes that of their potentials, and spectra wouldn't show it as it stands. Members can differ in their site and coverage, and their own records have the known errors."], "members": [{"member": "amorphous Al₂O₃ with 7.2 OH per nm²", "note": "1s of C in C12H31MoN4, bonded to 3 H and N; the mean of 3 at 290.60 and 1 at 291.55 in r²SCAN; its sort is unchecked against measurements", "r²SCAN": 290.84, "HSE06": 290.87, "PBEsol": 290.75}, {"member": "amorphous SiO₂ with 4.1 OH per nm²", "note": "1s of C in C12H31MoN4, bonded to 3 H and N; its sort is unchecked against measurements", "r²SCAN": 290.72, "HSE06": 290.71, "PBEsol": 290.69}], "agreement": {"margin": 0.1, "all methods": {"on_each_member's_sign": {"agree": 2, "disagree": 0}, "on_each_pair's_order": {"agree": 0, "disagree": 0, "too_close_to_tell": 1}}, "HSE06 against r²SCAN": {"on_each_member's_sign": {"agree": 2, "disagree": 0}, "on_each_pair's_order": {"agree": 1, "disagree": 0}, "mean_difference": 0.01, "mean_absolute_difference_as_percent_of_the_mean_size": 0.0, "mean_absolute_difference_in_changes_between_members_as_percent_of_their_mean_size": 33.3}, "PBEsol against r²SCAN": {"on_each_member's_sign": {"agree": 2, "disagree": 0}, "on_each_pair's_order": {"agree": 0, "disagree": 0, "too_close_to_tell": 1}, "mean_difference": -0.06, "mean_absolute_difference_as_percent_of_the_mean_size": 0.0, "mean_absolute_difference_in_changes_between_members_as_percent_of_their_mean_size": 50.0}}}, {"quantity": "shift from free Mo(NtBu)2(NMe2)2's C bonded to 3 H and N, in eV", "methods_and_checks": ["Plane-wave PAW DFT in VASP 6.6.1, as the difference of total energies with and without a core hole, corrected on a surface for the hole's periodic images. Each functional takes the same structure, which r²SCAN+rVV10 in our DFT code relaxed, mostly from a learned potential's proposal. Each element's binding energies are tied to one measured line, so the functionals' agreement on their size shows little, and it's their changes between members that test them. The runs have a frozen core, and on our test molecules r²SCAN's 2p shifts of Al, Si, P and S were on average 6 to 7% larger than all-electron PySCF's, by up to 0.6 eV, and some metals' were off by as large a share or more. A small shift whose initial- and final-state parts nearly cancel can be off by a larger one. A member with unlike atoms of an element gives the sort that its note names. Unless the quantity names an element, that atom can be of another element from one member to the next, as the one that binds comes first. Outside metals each face has its own zero, its vacuum level, so a change of binding energy between faces includes that of their potentials, and spectra wouldn't show it as it stands. Members can differ in their site and coverage, and their own records have the known errors."], "members": [{"member": "amorphous Al₂O₃ with 7.2 OH per nm²", "note": "1s of C in C12H31MoN4, bonded to 3 H and N; the mean of 3 at -0.16 and 1 at 0.79 in r²SCAN; counted from free Mo(NtBu)2(NMe2)2's C bonded to 3 H and N; its sort is unchecked against measurements", "r²SCAN": 0.08, "HSE06": 0.09, "PBEsol": 0.02}, {"member": "amorphous SiO₂ with 4.1 OH per nm²", "note": "1s of C in C12H31MoN4, bonded to 3 H and N; counted from free Mo(NtBu)2(NMe2)2's C bonded to 3 H and N; its sort is unchecked against measurements", "r²SCAN": -0.04, "HSE06": -0.07, "PBEsol": -0.05}], "agreement": {"margin": 0.1, "all methods": {"on_each_member's_sign": {"agree": 0, "disagree": 0, "too_close_to_tell": 2}, "on_each_pair's_order": {"agree": 0, "disagree": 0, "too_close_to_tell": 1}}, "HSE06 against r²SCAN": {"on_each_member's_sign": {"agree": 0, "disagree": 0, "too_close_to_tell": 2}, "on_each_pair's_order": {"agree": 1, "disagree": 0}, "mean_difference": -0.01, "mean_absolute_difference_as_percent_of_the_mean_size": null, "mean_absolute_difference_in_changes_between_members_as_percent_of_their_mean_size": 33.3}, "PBEsol against r²SCAN": {"on_each_member's_sign": {"agree": 0, "disagree": 0, "too_close_to_tell": 2}, "on_each_pair's_order": {"agree": 0, "disagree": 0, "too_close_to_tell": 1}, "mean_difference": -0.035, "mean_absolute_difference_as_percent_of_the_mean_size": null, "mean_absolute_difference_in_changes_between_members_as_percent_of_their_mean_size": 41.7}}}, {"quantity": "shift from free Mo(NtBu)2(NMe2)2's N bonded to C and Mo, in eV", "methods_and_checks": ["Plane-wave PAW DFT in VASP 6.6.1, as the difference of total energies with and without a core hole, corrected on a surface for the hole's periodic images. Each functional takes the same structure, which r²SCAN+rVV10 in our DFT code relaxed, mostly from a learned potential's proposal. Each element's binding energies are tied to one measured line, so the functionals' agreement on their size shows little, and it's their changes between members that test them. The runs have a frozen core, and on our test molecules r²SCAN's 2p shifts of Al, Si, P and S were on average 6 to 7% larger than all-electron PySCF's, by up to 0.6 eV, and some metals' were off by as large a share or more. A small shift whose initial- and final-state parts nearly cancel can be off by a larger one. A member with unlike atoms of an element gives the sort that its note names. Unless the quantity names an element, that atom can be of another element from one member to the next, as the one that binds comes first. Outside metals each face has its own zero, its vacuum level, so a change of binding energy between faces includes that of their potentials, and spectra wouldn't show it as it stands. Members can differ in their site and coverage, and their own records have the known errors."], "members": [{"member": "amorphous Al₂O₃ with 7.2 OH per nm²", "note": "1s of N in C12H31MoN4, bonded to C and Mo; counted from free Mo(NtBu)2(NMe2)2's N bonded to C and Mo; its sort is unchecked against measurements", "r²SCAN": 0.67, "HSE06": 0.7, "PBEsol": 0.6}, {"member": "amorphous SiO₂ with 4.1 OH per nm²", "note": "1s of N in C12H31MoN4, bonded to C and Mo; counted from free Mo(NtBu)2(NMe2)2's N bonded to C and Mo; its sort is unchecked against measurements", "r²SCAN": 0.21, "HSE06": 0.18, "PBEsol": 0.19}], "agreement": {"margin": 0.1, "all methods": {"on_each_member's_sign": {"agree": 2, "disagree": 0}, "on_each_pair's_order": {"agree": 1, "disagree": 0}}, "HSE06 against r²SCAN": {"on_each_member's_sign": {"agree": 2, "disagree": 0}, "on_each_pair's_order": {"agree": 1, "disagree": 0}, "mean_difference": 0.0, "mean_absolute_difference_as_percent_of_the_mean_size": 6.8, "mean_absolute_difference_in_changes_between_members_as_percent_of_their_mean_size": 13.0}, "PBEsol against r²SCAN": {"on_each_member's_sign": {"agree": 2, "disagree": 0}, "on_each_pair's_order": {"agree": 1, "disagree": 0}, "mean_difference": -0.045, "mean_absolute_difference_as_percent_of_the_mean_size": 10.2, "mean_absolute_difference_in_changes_between_members_as_percent_of_their_mean_size": 10.9}}}, {"quantity": "shift from free Mo(NtBu)2(NMe2)2's C bonded to N and 3 C, in eV", "methods_and_checks": ["Plane-wave PAW DFT in VASP 6.6.1, as the difference of total energies with and without a core hole, corrected on a surface for the hole's periodic images. Each functional takes the same structure, which r²SCAN+rVV10 in our DFT code relaxed, mostly from a learned potential's proposal. Each element's binding energies are tied to one measured line, so the functionals' agreement on their size shows little, and it's their changes between members that test them. The runs have a frozen core, and on our test molecules r²SCAN's 2p shifts of Al, Si, P and S were on average 6 to 7% larger than all-electron PySCF's, by up to 0.6 eV, and some metals' were off by as large a share or more. A small shift whose initial- and final-state parts nearly cancel can be off by a larger one. A member with unlike atoms of an element gives the sort that its note names. Unless the quantity names an element, that atom can be of another element from one member to the next, as the one that binds comes first. Outside metals each face has its own zero, its vacuum level, so a change of binding energy between faces includes that of their potentials, and spectra wouldn't show it as it stands. Members can differ in their site and coverage, and their own records have the known errors."], "members": [{"member": "amorphous Al₂O₃ with 7.2 OH per nm²", "note": "1s of C in C12H31MoN4, bonded to N and 3 C; counted from free Mo(NtBu)2(NMe2)2's C bonded to N and 3 C; its sort is unchecked against measurements", "r²SCAN": 0.5, "HSE06": 0.52, "PBEsol": 0.44}, {"member": "amorphous SiO₂ with 4.1 OH per nm²", "note": "1s of C in C12H31MoN4, bonded to N and 3 C; counted from free Mo(NtBu)2(NMe2)2's C bonded to N and 3 C; its sort is unchecked against measurements", "r²SCAN": 0.02, "HSE06": 0.01, "PBEsol": -0.01}], "agreement": {"margin": 0.1, "all methods": {"on_each_member's_sign": {"agree": 1, "disagree": 0, "too_close_to_tell": 1}, "on_each_pair's_order": {"agree": 1, "disagree": 0}}, "HSE06 against r²SCAN": {"on_each_member's_sign": {"agree": 1, "disagree": 0, "too_close_to_tell": 1}, "on_each_pair's_order": {"agree": 1, "disagree": 0}, "mean_difference": 0.005, "mean_absolute_difference_as_percent_of_the_mean_size": 5.8, "mean_absolute_difference_in_changes_between_members_as_percent_of_their_mean_size": 6.3}, "PBEsol against r²SCAN": {"on_each_member's_sign": {"agree": 1, "disagree": 0, "too_close_to_tell": 1}, "on_each_pair's_order": {"agree": 1, "disagree": 0}, "mean_difference": -0.045, "mean_absolute_difference_as_percent_of_the_mean_size": 17.3, "mean_absolute_difference_in_changes_between_members_as_percent_of_their_mean_size": 6.2}}}, {"quantity": "shift from free Mo(NtBu)2(NMe2)2's C bonded to 3 H and C, in eV", "methods_and_checks": ["Plane-wave PAW DFT in VASP 6.6.1, as the difference of total energies with and without a core hole, corrected on a surface for the hole's periodic images. Each functional takes the same structure, which r²SCAN+rVV10 in our DFT code relaxed, mostly from a learned potential's proposal. Each element's binding energies are tied to one measured line, so the functionals' agreement on their size shows little, and it's their changes between members that test them. The runs have a frozen core, and on our test molecules r²SCAN's 2p shifts of Al, Si, P and S were on average 6 to 7% larger than all-electron PySCF's, by up to 0.6 eV, and some metals' were off by as large a share or more. A small shift whose initial- and final-state parts nearly cancel can be off by a larger one. A member with unlike atoms of an element gives the sort that its note names. Unless the quantity names an element, that atom can be of another element from one member to the next, as the one that binds comes first. Outside metals each face has its own zero, its vacuum level, so a change of binding energy between faces includes that of their potentials, and spectra wouldn't show it as it stands. Members can differ in their site and coverage, and their own records have the known errors."], "members": [{"member": "amorphous Al₂O₃ with 7.2 OH per nm²", "note": "1s of C in C12H31MoN4, bonded to 3 H and C; counted from free Mo(NtBu)2(NMe2)2's C bonded to 3 H and C; its sort is unchecked against measurements", "r²SCAN": 0.52, "HSE06": 0.53, "PBEsol": 0.46}, {"member": "amorphous SiO₂ with 4.1 OH per nm²", "note": "1s of C in C12H31MoN4, bonded to 3 H and C; counted from free Mo(NtBu)2(NMe2)2's C bonded to 3 H and C; its sort is unchecked against measurements", "r²SCAN": -0.02, "HSE06": -0.04, "PBEsol": -0.05}], "agreement": {"margin": 0.1, "all methods": {"on_each_member's_sign": {"agree": 1, "disagree": 0, "too_close_to_tell": 1}, "on_each_pair's_order": {"agree": 1, "disagree": 0}}, "HSE06 against r²SCAN": {"on_each_member's_sign": {"agree": 1, "disagree": 0, "too_close_to_tell": 1}, "on_each_pair's_order": {"agree": 1, "disagree": 0}, "mean_difference": -0.005, "mean_absolute_difference_as_percent_of_the_mean_size": 5.6, "mean_absolute_difference_in_changes_between_members_as_percent_of_their_mean_size": 5.6}, "PBEsol against r²SCAN": {"on_each_member's_sign": {"agree": 1, "disagree": 0, "too_close_to_tell": 1}, "on_each_pair's_order": {"agree": 1, "disagree": 0}, "mean_difference": -0.045, "mean_absolute_difference_as_percent_of_the_mean_size": 16.7, "mean_absolute_difference_in_changes_between_members_as_percent_of_their_mean_size": 5.6}}}, {"quantity": "shift from the substrate's own line, of a surface atom that the species has changed, in eV", "methods_and_checks": ["Plane-wave PAW DFT in VASP 6.6.1, as the difference of total energies with and without a core hole, corrected on a surface for the hole's periodic images. Each functional takes the same structure, which r²SCAN+rVV10 in our DFT code relaxed, mostly from a learned potential's proposal. Each element's binding energies are tied to one measured line, so the functionals' agreement on their size shows little, and it's their changes between members that test them. The runs have a frozen core, and on our test molecules r²SCAN's 2p shifts of Al, Si, P and S were on average 6 to 7% larger than all-electron PySCF's, by up to 0.6 eV, and some metals' were off by as large a share or more. A small shift whose initial- and final-state parts nearly cancel can be off by a larger one. A member with unlike atoms of an element gives the sort that its note names. Unless the quantity names an element, that atom can be of another element from one member to the next, as the one that binds comes first. Outside metals each face has its own zero, its vacuum level, so a change of binding energy between faces includes that of their potentials, and spectra wouldn't show it as it stands. Members can differ in their site and coverage, and their own records have the known errors."], "members": [{"member": "amorphous Al₂O₃ with 7.2 OH per nm²", "note": "1s of surface O bonded to H and Al, and to Mo of the species; its sort is unchecked against measurements", "r²SCAN": 0.92, "HSE06": 0.97, "PBEsol": 0.91}, {"member": "amorphous SiO₂ with 4.1 OH per nm²", "note": "1s of surface O bonded to Si, and to Mo of the species; its sort is unchecked against measurements", "r²SCAN": -1.91, "HSE06": -1.89, "PBEsol": -1.79}], "agreement": {"margin": 0.1, "all methods": {"on_each_member's_sign": {"agree": 2, "disagree": 0}, "on_each_pair's_order": {"agree": 1, "disagree": 0}}, "HSE06 against r²SCAN": {"on_each_member's_sign": {"agree": 2, "disagree": 0}, "on_each_pair's_order": {"agree": 1, "disagree": 0}, "mean_difference": 0.035, "mean_absolute_difference_as_percent_of_the_mean_size": 2.5, "mean_absolute_difference_in_changes_between_members_as_percent_of_their_mean_size": 1.1}, "PBEsol against r²SCAN": {"on_each_member's_sign": {"agree": 2, "disagree": 0}, "on_each_pair's_order": {"agree": 1, "disagree": 0}, "mean_difference": 0.055, "mean_absolute_difference_as_percent_of_the_mean_size": 4.6, "mean_absolute_difference_in_changes_between_members_as_percent_of_their_mean_size": 4.6}}}]}